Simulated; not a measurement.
{"formula": "RbHgScTe3", "space_group": "Cmcm", "property": "relaxed structure and formation energy", "method": {"name": "r²SCAN+rVV10", "program": "dft"}, "notes": ["A learned potential took the relaxation's first steps, and DFT finished it. No distortion of lower symmetry was looked for, except any that an order of spins or orbitals brings, so the crystal may be unstable against one.", "The values with spin–orbit coupling rest on a further run, with no atom moved. All the others leave it out.", "The hull is built from a list of measured and predicted phases of these elements, in the same method. Most of those were relaxed by a learned potential and then loosely by DFT, which in a few left the potential's cell as it was.", "In our tests the cohesive energies of 22 transition metals missed by 0.4 eV per atom on average, and a compound carries its elements' errors in proportion.", "A label such as Te1 counts that element's sites, in the structure's order.", "Our list of phases has no other structure of this formula, so none was compared.", "Without spin–orbit coupling, a narrow gap in r²SCAN+rVV10 of a compound of Sb, Te, Hg or Tl can be too wide as well as too narrow.", "With spin–orbit coupling a gap in r²SCAN+rVV10 is usually too narrow, so it needn't be nearer the real one than the gap without."], "structure": {"cell": {"a": 4.335, "b": 15.971, "c": 11.45}, "sites": [["Rb", "4c", 0, 0.2446, 0.25], ["Hg", "4c", 0, 0.547, 0.25], ["Sc", "4a", 0, 0, 0], ["Te", "4c", 0, 0.9311, 0.25], ["Te", "8f", 0, 0.3741, 0.5356]], "relaxed_in": "r²SCAN+rVV10", "before_relaxation": {"source": "a calculated one from the Open Quantum Materials Database", "space_group": "Cmcm", "cell": {"a": 4.346, "b": 16.397, "c": 11.455}, "sites": [["Rb", "4c", 0, 0.2418, 0.25], ["Hg", "4c", 0, 0.5453, 0.25], ["Sc", "4a", 0, 0, 0], ["Te", "4c", 0, 0.9301, 0.25], ["Te", "8f", 0, 0.3767, 0.5338]]}}, "values": {"formation_energy_eV_per_atom": -1.025, "energy_above_hull_meV_per_atom": 12, "cohesive_energy_eV_per_atom": 3.24, "band_gap_eV": 1.0, "gap_is_direct": true, "least_direct_gap_eV": 1.0, "density_g_per_cm3": 5.98, "volume_Å3_per_atom": 33.03, "magnetic_order": "none", "formation_energy_with_spin_orbit_eV_per_atom": -1.03, "band_gap_with_spin_orbit_eV": 0.79, "least_direct_gap_with_spin_orbit_eV": 0.79, "dimensions_of_bonding": 3, "is_polar": false, "nearest_neighbours_Å": {"Hg–Te": 2.76, "Sc–Te": 2.98, "Rb–Te": 3.68}, "neighbours": {"Rb": "8 Te (2 at 3.68, 4 at 3.78 and 2 at 3.87 Å) and 2 Hg at 3.83 Å", "Hg": "4 Te (2 at 2.76 and 2 at 2.85 Å) [HgTe₄ tetrahedron, angles 99 to 126°]", "Sc": "6 Te (4 at 2.98 and 2 at 3.07 Å) [ScTe₆ octahedron, angles 83 to 97°]", "Te1": "2 Hg at 2.85 Å, 2 Sc at 3.07 Å and 2 Rb at 3.68 Å", "Te2": "1 Hg at 2.76 Å, 2 Sc at 2.98 Å and 3 Rb (2 at 3.78 and 1 at 3.87 Å)"}, "shortest_distances_of_other_pairs_Å": {"Hg–Sc": 3.67}, "lowest_mixture_of_other_formulas": [{"formula": "Rb2Hg3Te4", "space_group": "Pbcn", "share_of_atoms": 0.5, "formation_energy_eV_per_atom": -0.601, "structure_is_from": "the Materials Project"}, {"formula": "RbSc3Te5", "space_group": "C2/m", "share_of_atoms": 0.5, "formation_energy_eV_per_atom": -1.473, "structure_is_by_analogy": true}], "energy_above_that_mixture_meV_per_atom": 12}, "notes_on_the_results": {"notes": ["Through its 4 Te, Hg shares edges with 4 Sc, and corners with 2 Hg (Hg–Te–Hg 99°). Through its 6 Te, Sc shares edges with 4 Hg and 2 Sc, and corners with 2 Sc (Sc–Te–Sc 138°). That count leaves out Rb.", "The formation energy is relative to bcc Rb, solid Hg, hcp Sc (ferromagnetic in r²SCAN+rVV10, unlike the real metal; the moments lower that metal by about 40 meV per Sc atom) and trigonal Te.", "No moments survive from a start with parallel spins.", "The band gap is direct, at Γ."], "on_the_method": {"known_error": "On compounds with a large volume per atom in our tests, it missed measured formation enthalpies by 0.06 eV per atom and volumes by 1.7% on average. Its competing phases and elements may have used any of our builds. Put on one zero, their energies agreed within 0.13 meV per atom in nine of ten, but about one magnetic run in fifty ended in another state."}}, "run_times": {"relaxation_and_ground_state": ["The learned potential PET-MAD, first guess at the structure, which DFT may not use (12 atoms): 14 s on 4 vCPUs (AMD EPYC).", "r²SCAN+rVV10 single point, 3 runs (12 atoms): from 16 s (20 k-points) to 23 s (120 k-points) on 4 vCPUs (Intel Xeon), summing to 60 s.", "r²SCAN+rVV10 relaxation (12 atoms, 24 k-points, 7 steps): 53 s on 4 vCPUs (Intel Xeon).", "r²SCAN+rVV10 single point with band energies (12 atoms, 24 k-points, bands at 49 k-points): 15 s on 16 vCPUs (Intel Xeon).", "r²SCAN+rVV10 single point with band energies (12 atoms, 24 k-points, bands at 4 k-points): 13 s on 4 vCPUs (Intel Xeon).", "r²SCAN+rVV10+SOC single point with band energies, 2 runs (12 atoms, 20 k-points): 19 s (bands at 7 k-points) and 34 s (with a search for the band edges over many further k-points) on 16 vCPUs (Intel Xeon).", "Together these used 27 vCPU-minutes."]}}